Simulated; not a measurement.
{"formula": "LaCoNiAs2", "space_group": "P4/nmm", "property": "band gap", "method": {"name": "HSE06, without phonons or spin–orbit coupling", "program": "dft", "known_error": "In our tests HSE06 closed several narrow gaps, of up to 0.3 eV, and an optical one of 0.75 eV. A zero can also be false where the real crystal has a lower symmetry."}, "notes": ["The remaining notes are on the crystal's structure and ground state.", "r²SCAN puts the magnetic metals Cr, Fe and Co too low in energy beside many of their compounds, so one that has been made can seem unstable, most of all where that element is among its competing phases."], "values": {"band_gap_eV": 0.0}, "structure": {"origin_choice": 2, "cell": {"a": 4.219, "c": 9.413}, "sites": [["La", "2c", 0.25, 0.25, 0.2497], ["Co", "2c", 0.25, 0.25, 0.6105], ["Ni", "2a", 0.75, 0.25, 0], ["As", "2b", 0.75, 0.25, 0.5], ["As", "2c", 0.25, 0.25, 0.8661]], "relaxed_in": "r²SCAN", "starting_structure": "a calculated one from the Open Quantum Materials Database"}, "ground_state": {"method": "r²SCAN", "program": "dft", "energy_above_hull_meV_per_atom": 44, "band_gap_eV": 0.0, "magnetic_order": "none"}, "run_times": {"this_property": ["HSE06 single point with band energies (10 atoms, 147 k-points, bands at 9 k-points): 3.2 min on 16 vCPUs (AMD EPYC)."]}}